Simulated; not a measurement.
{"material": "La₃S₄ on SiGe(001)", "family": "metallic compounds on silicon and germanium", "design": {"semiconductor": "SiGe", "face": "(001)", "contact": "La3S4"}, "name": "La₃S₄ on SiGe(001)", "semiconductor": "SiGe", "semiconductor_face": "(001)", "contact": "La3S4", "contact_structure": "relaxed from COD 1539565", "contact_space_group": "I-43d", "spin": "none, so any magnetic order is left out", "terminating_element": null, "segregated_element": null, "method": "Periodic cells of alternating semiconductor and contact, each with two interfaces and its own orientation of the contact, which takes the strain. The learned potential PET-MAD chose each cell's endings and arrangement. Our DFT code then relaxed all but the semiconductor's middle in r²SCAN (PAW, 480 eV). A barrier joins r²SCAN's Fermi level to the bulk's HSE06 band edges through the electrostatic potential in that middle, with spin–orbit coupling in the valence edge. It and the interface energy are means of the cell's two interfaces. The interface energy is against the bulk semiconductor and the strained contact, whose strain energy is the learned potential's, at the chemical potentials given, which are in the middle of any range that is left free, and against the pure element for any added atoms. That with no reservoir has each cell at the potentials that favour it least, of those that the two crystals allow. A relaxation has settled once its forces are under 0.12 eV/Å and the next step promises under 0.03 eV, or once they are under 0.35 eV/Å and two steps have gained under 0.03 eV.", "check_against_measurements": {"summary": "This method failed its comparison with measurements on such contacts. Against published barriers of 12 compound contacts on Si and Ge, half of them sputtered nitrides and most with one reading, it was 0.30 eV off (root mean square). The difference between two contacts was 0.36 eV off, which is worse than the 0.26 eV of predicting none, and had the right sign in only 7 of 18 pairs that differ by 0.2 eV or more. Three of the nitrides, including the worst miss, had an amorphous layer at the interface, which the calculation lacks, but it fails without them too. SiGe and interface energies are unchecked. So these values are this method's, and aren't known to be a real contact's.", "properties": {}}, "notes": ["every interface is clean and at 0 K; the search lets the outer 3 to 4 Å of each crystal mix, which for a reactive metal can take up most or all of the contact, as that may be only 11 Å thick", "the search is short and can miss the lowest arrangement, and the barriers have no image lowering or band bending", "the k-mesh is shifted to leave out the zone's centre, so states at a band's very edge aren't sampled; a negative barrier means that the Fermi level lies in the band, and its size is rough", "VASP supplied the band edges' small steps from the k-mesh to the true extrema, and the spin–orbit shift", "SiGe is an ordered crystal, which stands for the alloy with equal parts"], "caution": "Some of these results are doubtful; see the notes after them.", "electron_barrier_eV": 0.29, "hole_barrier_eV": 0.75, "hse06_band_gap_eV": 1.03, "interface_energy_J_per_m2": 0.81, "interface_energy_with_no_reservoir_J_per_m2": 1.23, "values_are": "means over the cells", "cells_without_a_result": 0, "barrier_standard_error_eV": 0.13, "barrier_standard_error_is": "from the difference between a cell's two interfaces", "chemical_potentials_against_the_elements_eV": {"Si": 0.01, "Ge": 0.01, "La": -2.89, "S": -2.16}, "cells": [{"contact_face": "(100)", "contact_strains_percent": [0.1, 0.1], "area_angstrom2": 76.9, "formula": "Ge45La19S23Si40", "electron_barrier_eV": 0.22, "hole_barrier_eV": 0.81, "interface_energy_J_per_m2": 0.82, "k_mesh": [4, 4, 1], "largest_force_eV_per_angstrom": 0.105, "relaxation_settled": true, "thickest_mixed_layer_angstrom": 0.0, "contact_atoms": 42, "contact_atoms_over_3.6_angstrom_from_the_semiconductors": 29, "structure_from_the_learned_potential": {"lattice_angstrom": [[3.921, 7.841, 0.0], [-7.841, 3.921, 0.0], [-2.063, 2.021, 37.629]], "species": ["La", "La", "S", "S", "La", "S", "S", "La", "La", "S", "La", "Ge", "Ge", "Ge", "Ge", "Ge", "Si", "Si", "Si", "Si", "Si", "Ge", "Ge", "Ge", "Ge", "Ge", "Si", "Si", "Si", "Si", "Si", "Ge", "Ge", "Ge", "Ge", "Ge", "Si", "Si", "Si", "Si", "Si", "Ge", "Ge", "Ge", "Ge", "Ge", "Si", "Si", "Si", "Si", "Si", "Ge", "Ge", "Ge", "Ge", "Ge", "Si", "Si", "Si", "Si", "Si", "Ge", "Ge", "Ge", "Ge", "Ge", "Si", "Si", "Si", "Si", "Si", "Ge", "Ge", "Ge", "Ge", "Ge", "Si", "Si", "Si", "Si", "Si", "Ge", "Ge", "Ge", "Ge", "Ge", "Si", "Si", "Si", "Si", "Si", "Ge", "Ge", "Ge", "Ge", "Ge", "La", "S", "S", "La", "La", "S", "S", "La", "S", "S", "La", "La", "S", "S", "La", "S", "S", "La", "La", "S", "S", "La", "S", "S", "La", "La", "S", "S", "La", "S", "S"], "cartesian_positions_angstrom": [[-3.434, 5.847, -14.754], [-0.44, 1.908, -14.623], [-3.167, 2.713, -14.031], [-0.671, 4.98, -13.953], [-0.016, 7.819, -13.507], [-2.852, 8.428, -13.376], [2.828, 7.165, -13.298], [2.11, 4.473, -12.406], [-6.213, 3.208, -12.197], [-4.421, 5.583, -12.1], [-2.034, 4.033, -11.436], [0.151, 1.906, -10.802], [-0.014, 9.235, -10.508], [0.069, 6.452, -10.5], [-3.92, 9.317, -10.212], [-3.975, 6.676, -10.029], [-1.838, 1.824, -9.238], [-6.04, 5.96, -9.037], [-1.837, 6.016, -9.006], [-1.877, 9.696, -8.988], [1.906, 5.887, -8.982], [-1.965, 3.865, -7.785], [-5.849, 3.93, -7.704], [2.051, 7.856, -7.637], [1.829, 3.94, -7.572], [-1.938, 7.857, -7.481], [0.076, 7.847, -6.222], [-3.899, 3.922, -6.303], [-3.984, 7.842, -6.23], [0.062, -0.002, -6.249], [-0.098, 3.921, -6.231], [-3.921, 1.96, -4.852], [-3.921, 5.881, -4.852], [-3.921, 9.802, -4.852], [0.0, 1.96, -4.852], [0.0, 5.881, -4.852], [1.96, 5.881, -3.465], [-1.96, 1.96, -3.465], [-1.96, 5.881, -3.465], [-1.96, 9.802, -3.465], [-5.881, 5.881, -3.465], [1.96, 7.841, -2.079], [-1.96, 3.921, -2.079], [-1.96, 7.841, -2.079], [-5.881, 3.921, -2.079], [1.96, 3.921, -2.079], [-3.921, 7.841, -0.693], [0.0, 0.0, -0.693], [0.0, 3.921, -0.693], [0.0, 7.841, -0.693], [-3.921, 3.921, -0.693], [-3.921, 9.802, 0.693], [0.0, 1.96, 0.693], [0.0, 5.881, 0.693], [-3.921, 1.96, 0.693], [-3.921, 5.881, 0.693], [-1.96, 5.881, 2.079], [-1.96, 9.802, 2.079], [-5.881, 5.881, 2.079], [1.96, 5.881, 2.079], [-1.96, 1.96, 2.079], [-1.96, 7.841, 3.465], [-5.881, 3.921, 3.465], [1.96, 3.921, 3.465], [1.96, 7.841, 3.465], [-1.96, 3.921, 3.465], [0.0, 3.921, 4.852], [0.0, 7.841, 4.852], [-3.921, 3.921, 4.852], [-3.921, 7.841, 4.852], [0.0, 0.0, 4.852], [0.005, 5.879, 6.258], [-3.909, 1.947, 6.227], [-3.923, 5.882, 6.24], [-3.937, 9.817, 6.242], [0.005, 1.954, 6.25], [-1.956, 9.833, 7.59], [-1.97, 5.827, 7.636], [-1.964, 1.87, 7.637], [-5.874, 5.93, 7.648], [1.963, 5.926, 7.677], [-1.976, 7.856, 8.921], [-2.016, 3.801, 8.985], [-5.862, 3.946, 8.99], [1.985, 3.987, 9.054], [1.955, 7.832, 9.187], [-0.052, 3.871, 10.341], [-3.83, 7.902, 10.419], [-3.954, 3.847, 10.438], [-0.161, 7.932, 10.492], [-7.719, 3.861, 10.525], [-0.869, 5.81, 11.54], [0.78, 2.026, 11.662], [-3.588, 5.876, 11.697], [-3.385, 9.742, 11.97], [-0.586, 9.851, 11.98], [1.896, 7.813, 12.978], [0.28, 5.535, 13.602], [-0.511, 2.249, 13.655], [-5.353, 7.447, 13.832], [-2.649, 4.166, 13.999], [-5.337, 4.764, 14.922], [-2.695, 6.949, 14.968], [-2.062, 9.778, 15.06], [3.05, 6.604, 15.618], [0.676, 9.076, 15.628], [-0.085, 6.342, 16.332], [-0.077, 1.477, 16.356], [1.615, 3.82, 16.894], [-1.793, 4.005, 16.968], [-4.017, 5.887, 17.435], [-2.156, 8.131, 17.966], [-5.858, 3.619, 17.952], [-3.546, 1.938, 18.496], [-4.486, 9.802, 18.484], [0.609, 6.714, 19.174], [-0.791, 1.101, 19.185], [-0.108, 3.913, 19.637], [-5.13, 7.131, 20.062], [-2.892, 4.6, 20.165], [-5.952, 4.388, 20.765], [-2.053, 7.362, 20.772], [-0.386, 9.691, 21.316], [-3.701, 9.893, 21.284], [1.881, 7.859, 21.83], [-0.199, 2.226, 22.351], [-0.025, 5.614, 22.314]]}, "structure_relaxed_in_r2scan": {"lattice_angstrom": [[3.921, 7.841, 0.0], [-7.841, 3.921, 0.0], [-2.071, 2.04, 37.597]], "species": ["La", "La", "S", "S", "La", "S", "S", "La", "La", "S", "La", "Ge", "Ge", "Ge", "Ge", "Ge", "Si", "Si", "Si", "Si", "Si", "Ge", "Ge", "Ge", "Ge", "Ge", "Si", "Si", "Si", "Si", "Si", "Ge", "Ge", "Ge", "Ge", "Ge", "Si", "Si", "Si", "Si", "Si", "Ge", "Ge", "Ge", "Ge", "Ge", "Si", "Si", "Si", "Si", "Si", "Ge", "Ge", "Ge", "Ge", "Ge", "Si", "Si", "Si", "Si", "Si", "Ge", "Ge", "Ge", "Ge", "Ge", "Si", "Si", "Si", "Si", "Si", "Ge", "Ge", "Ge", "Ge", "Ge", "Si", "Si", "Si", "Si", "Si", "Ge", "Ge", "Ge", "Ge", "Ge", "Si", "Si", "Si", "Si", "Si", "Ge", "Ge", "Ge", "Ge", "Ge", "La", "S", "S", "La", "La", "S", "S", "La", "S", "S", "La", "La", "S", "S", "La", "S", "S", "La", "La", "S", "S", "La", "S", "S", "La", "La", "S", "S", "La", "S", "S"], "cartesian_positions_angstrom": [[-3.413, 5.839, -14.728], [-0.43, 1.905, -14.594], [-3.173, 2.716, -13.993], [-0.668, 4.969, -13.925], [-0.002, 7.801, -13.45], [-2.846, 8.394, -13.374], [2.835, 7.158, -13.307], [2.109, 4.457, -12.395], [-6.2, 3.164, -12.224], [-4.43, 5.591, -12.084], [-2.052, 3.984, -11.477], [0.166, 1.874, -10.796], [-0.011, 9.211, -10.495], [0.087, 6.482, -10.488], [-3.917, 9.299, -10.198], [-3.983, 6.683, -10.01], [-1.821, 1.838, -9.224], [-6.044, 5.958, -9.029], [-1.833, 6.02, -9.021], [-1.879, 9.711, -8.98], [1.925, 5.882, -8.965], [-1.969, 3.875, -7.777], [-5.855, 3.939, -7.693], [2.048, 7.862, -7.631], [1.84, 3.937, -7.561], [-1.94, 7.858, -7.484], [0.075, 7.846, -6.218], [-3.904, 3.926, -6.295], [-3.979, 7.842, -6.222], [0.058, -0.002, -6.239], [-0.091, 3.918, -6.228], [-3.921, 1.96, -4.852], [-3.921, 5.881, -4.852], [-3.921, 9.802, -4.852], [0.0, 1.96, -4.852], [0.0, 5.881, -4.852], [1.96, 5.881, -3.465], [-1.96, 1.96, -3.465], [-1.96, 5.881, -3.465], [-1.96, 9.802, -3.465], [-5.881, 5.881, -3.465], [1.96, 7.841, -2.079], [-1.96, 3.921, -2.079], [-1.96, 7.841, -2.079], [-5.881, 3.921, -2.079], [1.96, 3.921, -2.079], [-3.921, 7.841, -0.693], [0.0, 0.0, -0.693], [0.0, 3.921, -0.693], [0.0, 7.841, -0.693], [-3.921, 3.921, -0.693], [-3.921, 9.802, 0.693], [0.0, 1.96, 0.693], [0.0, 5.881, 0.693], [-3.921, 1.96, 0.693], [-3.921, 5.881, 0.693], [-1.96, 5.881, 2.079], [-1.96, 9.802, 2.079], [-5.881, 5.881, 2.079], [1.96, 5.881, 2.079], [-1.96, 1.96, 2.079], [-1.96, 7.841, 3.465], [-5.881, 3.921, 3.465], [1.96, 3.921, 3.465], [1.96, 7.841, 3.465], [-1.96, 3.921, 3.465], [0.0, 3.921, 4.852], [0.0, 7.841, 4.852], [-3.921, 3.921, 4.852], [-3.921, 7.841, 4.852], [0.0, 0.0, 4.852], [0.005, 5.882, 6.256], [-3.909, 1.95, 6.226], [-3.926, 5.882, 6.234], [-3.941, 9.816, 6.24], [0.0, 1.952, 6.246], [-1.958, 9.833, 7.582], [-1.973, 5.839, 7.621], [-1.964, 1.884, 7.633], [-5.88, 5.926, 7.631], [1.959, 5.924, 7.674], [-1.984, 7.858, 8.926], [-2.015, 3.825, 8.969], [-5.87, 3.95, 8.981], [1.975, 3.978, 9.04], [1.949, 7.837, 9.184], [-0.056, 3.879, 10.336], [-3.855, 7.906, 10.416], [-3.948, 3.873, 10.417], [-0.162, 7.946, 10.499], [-7.725, 3.867, 10.528], [-0.868, 5.811, 11.533], [0.791, 2.034, 11.646], [-3.579, 5.888, 11.688], [-3.385, 9.733, 11.964], [-0.566, 9.892, 11.974], [1.894, 7.806, 13.04], [0.259, 5.529, 13.611], [-0.472, 2.247, 13.654], [-5.351, 7.451, 13.85], [-2.636, 4.159, 14.003], [-5.328, 4.755, 14.92], [-2.687, 6.952, 14.968], [-2.061, 9.775, 14.938], [3.067, 6.611, 15.59], [0.671, 9.066, 15.594], [-0.08, 6.332, 16.341], [-0.065, 1.478, 16.364], [1.637, 3.837, 16.871], [-1.799, 3.991, 16.964], [-4.013, 5.886, 17.436], [-2.153, 8.123, 17.974], [-5.858, 3.639, 17.958], [-3.557, 1.927, 18.462], [-4.472, 9.818, 18.451], [0.626, 6.711, 19.172], [-0.802, 1.114, 19.182], [-0.112, 3.918, 19.672], [-5.126, 7.133, 20.038], [-2.906, 4.6, 20.154], [-5.933, 4.391, 20.783], [-2.09, 7.363, 20.786], [-0.393, 9.68, 21.286], [-3.705, 9.91, 21.268], [1.875, 7.854, 21.791], [-0.188, 2.231, 22.354], [-0.039, 5.621, 22.311]]}}, {"contact_face": "(100)", "contact_strains_percent": [0.1, 0.1], "area_angstrom2": 76.9, "formula": "Ge50La22S28Si45", "electron_barrier_eV": 0.35, "hole_barrier_eV": 0.68, "interface_energy_J_per_m2": 0.8, "rough_electron_barriers_at_the_semiconductors_upper_and_lower_faces_from_the_field_in_its_middle_eV": [0.09, 0.61], "k_mesh": [4, 4, 1], "largest_force_eV_per_angstrom": 0.117, "relaxation_settled": true, "thickest_mixed_layer_angstrom": 0.0, "contact_atoms": 50, "contact_atoms_over_3.6_angstrom_from_the_semiconductors": 37, "structure_from_the_learned_potential": {"lattice_angstrom": [[3.921, 7.841, 0.0], [-7.841, 3.921, 0.0], [2.63, 0.322, 43.287]], "species": ["La", "La", "S", "S", "S", "S", "La", "La", "La", "S", "S", "La", "Ge", "Ge", "Ge", "Ge", "Ge", "Si", "Si", "Si", "Si", "Si", "Ge", "Ge", "Ge", "Ge", "Ge", "Si", "Si", "Si", "Si", "Si", "Ge", "Ge", "Ge", "Ge", "Ge", "Si", "Si", "Si", "Si", "Si", "Ge", "Ge", "Ge", "Ge", "Ge", "Si", "Si", "Si", "Si", "Si", "Ge", "Ge", "Ge", "Ge", "Ge", "Si", "Si", "Si", "Si", "Si", "Ge", "Ge", "Ge", "Ge", "Ge", "Si", "Si", "Si", "Si", "Si", "Ge", "Ge", "Ge", "Ge", "Ge", "Si", "Si", "Si", "Si", "Si", "Ge", "Ge", "Ge", "Ge", "Ge", "Si", "Si", "Si", "Si", "Si", "Ge", "Ge", "Ge", "Ge", "Ge", "Si", "Si", "Si", "Si", "Si", "Ge", "Ge", "Ge", "Ge", "Ge", "La", "S", "S", "La", "La", "La", "S", "S", "S", "S", "La", "La", "S", "S", "La", "S", "S", "La", "La", "S", "S", "La", "S", "S", "La", "La", "S", "S", "La", "S", "S", "La", "La", "S", "S", "La", "S", "S"], "cartesian_positions_angstrom": [[-3.006, 5.48, -18.045], [1.834, 5.516, -17.912], [-0.769, 3.82, -17.236], [-0.264, 7.385, -17.107], [-4.718, 3.334, -16.742], [3.653, 7.631, -16.64], [-2.413, 1.691, -16.16], [-2.783, 9.181, -15.758], [-6.081, 5.61, -15.597], [-3.284, 6.304, -15.444], [2.04, 4.769, -15.11], [-0.615, 5.847, -14.494], [-1.985, 3.234, -13.286], [1.922, 8.372, -13.243], [-5.899, 3.367, -13.209], [-5.803, 7.332, -13.094], [-1.834, 8.519, -13.032], [3.894, 7.826, -11.891], [-3.911, 3.783, -11.885], [-0.032, 3.833, -11.865], [-3.848, 7.931, -11.812], [0.086, 8.006, -11.705], [-3.875, 5.848, -10.548], [-0.026, 5.882, -10.501], [0.058, 1.909, -10.415], [-4.016, 9.851, -10.397], [-3.899, 2.032, -10.252], [-1.97, 5.878, -9.08], [-5.812, 5.868, -9.066], [1.893, 5.877, -9.023], [-2.019, 9.827, -9.009], [-1.896, 1.973, -8.979], [-1.983, 7.836, -7.658], [-5.877, 7.826, -7.653], [-1.929, 3.947, -7.627], [-5.876, 3.936, -7.624], [1.947, 7.835, -7.618], [-0.023, 7.844, -6.247], [-3.907, 3.923, -6.245], [-3.926, 7.839, -6.248], [-0.002, 0.002, -6.24], [0.019, 3.922, -6.238], [-3.921, 1.96, -4.852], [-3.921, 5.881, -4.852], [-3.921, 9.802, -4.852], [0.0, 1.96, -4.852], [0.0, 5.881, -4.852], [1.96, 5.881, -3.465], [-1.96, 1.96, -3.465], [-1.96, 5.881, -3.465], [-1.96, 9.802, -3.465], [-5.881, 5.881, -3.465], [1.96, 7.841, -2.079], [-1.96, 3.921, -2.079], [-1.96, 7.841, -2.079], [-5.881, 3.921, -2.079], [1.96, 3.921, -2.079], [-3.921, 7.841, -0.693], [0.0, 0.0, -0.693], [0.0, 3.921, -0.693], [0.0, 7.841, -0.693], [-3.921, 3.921, -0.693], [-3.921, 9.802, 0.693], [0.0, 1.96, 0.693], [0.0, 5.881, 0.693], [-3.921, 1.96, 0.693], [-3.921, 5.881, 0.693], [-1.96, 5.881, 2.079], [-1.96, 9.802, 2.079], [-5.881, 5.881, 2.079], [1.96, 5.881, 2.079], [-1.96, 1.96, 2.079], [-1.96, 7.841, 3.465], [-5.881, 3.921, 3.465], [1.96, 3.921, 3.465], [1.96, 7.841, 3.465], [-1.96, 3.921, 3.465], [0.0, 3.921, 4.852], [0.0, 7.841, 4.852], [-3.921, 3.921, 4.852], [-3.921, 7.841, 4.852], [0.0, 0.0, 4.852], [-0.006, 5.879, 6.233], [-3.945, 1.967, 6.249], [-3.911, 5.881, 6.242], [-3.906, 9.796, 6.252], [0.006, 1.956, 6.236], [-1.969, 2.031, 7.603], [1.955, 5.834, 7.611], [-5.872, 5.782, 7.629], [-1.952, 5.93, 7.642], [-1.966, 9.808, 7.694], [1.98, 7.867, 8.882], [-5.898, 7.731, 8.966], [-2.006, 4.0, 9.026], [-1.968, 7.856, 9.106], [-5.829, 3.886, 9.149], [-0.032, 3.808, 10.365], [-0.07, 0.105, 10.381], [0.112, 7.985, 10.388], [-3.997, 7.643, 10.452], [-3.851, 3.97, 10.588], [0.695, 5.869, 11.423], [-4.606, 9.769, 11.431], [-0.475, 1.973, 11.834], [-3.324, 2.0, 11.92], [-3.978, 5.859, 12.077], [-1.849, 7.888, 13.094], [0.326, 6.127, 13.711], [-4.204, 9.488, 13.71], [1.582, 3.329, 13.996], [2.278, 8.353, 14.239], [-3.85, 3.994, 14.554], [-6.664, 4.579, 15.083], [-1.092, 3.235, 15.136], [-0.59, 9.123, 15.629], [-3.089, 6.593, 15.679], [-3.316, 9.795, 16.464], [-0.424, 5.815, 16.494], [1.962, 4.134, 17.001], [2.13, 7.539, 17.114], [0.102, 1.947, 17.608], [-5.515, 4.008, 18.11], [-2.146, 3.8, 18.135], [0.078, 9.361, 18.582], [-3.818, 6.304, 18.579], [-0.757, 6.608, 19.287], [-2.99, 9.062, 19.294], [2.057, 5.875, 19.768], [1.396, 3.063, 20.23], [-1.18, 0.823, 20.275], [-1.348, 3.952, 20.856], [-6.28, 3.888, 20.877], [-3.952, 2.206, 21.457], [-3.699, 5.609, 21.474], [-1.86, 7.831, 22.005], [0.439, 6.03, 22.39], [-4.112, 9.64, 22.484], [-5.817, 7.307, 23.151], [2.135, 8.337, 23.178], [-6.64, 4.585, 23.631], [-0.981, 3.222, 23.552], [-3.82, 3.894, 24.13], [-0.577, 8.891, 24.602], [-3.159, 6.708, 24.672]]}, "structure_relaxed_in_r2scan": {"lattice_angstrom": [[3.921, 7.841, 0.0], [-7.841, 3.921, 0.0], [2.651, 0.313, 43.257]], "species": ["La", "La", "S", "S", "S", "S", "La", "La", "La", "S", "S", "La", "Ge", "Ge", "Ge", "Ge", "Ge", "Si", "Si", "Si", "Si", "Si", "Ge", "Ge", "Ge", "Ge", "Ge", "Si", "Si", "Si", "Si", "Si", "Ge", "Ge", "Ge", "Ge", "Ge", "Si", "Si", "Si", "Si", "Si", "Ge", "Ge", "Ge", "Ge", "Ge", "Si", "Si", "Si", "Si", "Si", "Ge", "Ge", "Ge", "Ge", "Ge", "Si", "Si", "Si", "Si", "Si", "Ge", "Ge", "Ge", "Ge", "Ge", "Si", "Si", "Si", "Si", "Si", "Ge", "Ge", "Ge", "Ge", "Ge", "Si", "Si", "Si", "Si", "Si", "Ge", "Ge", "Ge", "Ge", "Ge", "Si", "Si", "Si", "Si", "Si", "Ge", "Ge", "Ge", "Ge", "Ge", "Si", "Si", "Si", "Si", "Si", "Ge", "Ge", "Ge", "Ge", "Ge", "La", "S", "S", "La", "La", "La", "S", "S", "S", "S", "La", "La", "S", "S", "La", "S", "S", "La", "La", "S", "S", "La", "S", "S", "La", "La", "S", "S", "La", "S", "S", "La", "La", "S", "S", "La", "S", "S"], "cartesian_positions_angstrom": [[-3.021, 5.491, -18.01], [1.792, 5.491, -17.868], [-0.79, 3.822, -17.225], [-0.286, 7.403, -17.083], [-4.729, 3.344, -16.73], [3.624, 7.645, -16.636], [-2.439, 1.694, -16.08], [-2.805, 9.177, -15.731], [-6.092, 5.601, -15.547], [-3.293, 6.306, -15.408], [2.022, 4.748, -15.122], [-0.631, 5.849, -14.468], [-1.97, 3.218, -13.264], [1.937, 8.357, -13.233], [-5.898, 3.352, -13.2], [-5.824, 7.307, -13.065], [-1.818, 8.523, -13.03], [3.908, 7.824, -11.86], [-3.911, 3.771, -11.872], [-0.039, 3.845, -11.84], [-3.85, 7.921, -11.81], [0.095, 7.999, -11.698], [-3.87, 5.838, -10.533], [-0.023, 5.887, -10.478], [0.06, 1.905, -10.399], [-4.002, 9.839, -10.388], [-3.897, 2.025, -10.242], [-1.965, 5.879, -9.064], [-5.81, 5.87, -9.055], [1.908, 5.87, -9.015], [-2.013, 9.827, -8.997], [-1.896, 1.969, -8.969], [-1.98, 7.839, -7.65], [-5.875, 7.824, -7.645], [-1.926, 3.944, -7.622], [-5.873, 3.937, -7.62], [1.955, 7.831, -7.618], [-0.015, 7.844, -6.248], [-3.906, 3.921, -6.244], [-3.924, 7.84, -6.244], [0.002, 0.001, -6.238], [0.02, 3.921, -6.236], [-3.921, 1.96, -4.852], [-3.921, 5.881, -4.852], [-3.921, 9.802, -4.852], [0.0, 1.96, -4.852], [0.0, 5.881, -4.852], [1.96, 5.881, -3.465], [-1.96, 1.96, -3.465], [-1.96, 5.881, -3.465], [-1.96, 9.802, -3.465], [-5.881, 5.881, -3.465], [1.96, 7.841, -2.079], [-1.96, 3.921, -2.079], [-1.96, 7.841, -2.079], [-5.881, 3.921, -2.079], [1.96, 3.921, -2.079], [-3.921, 7.841, -0.693], [0.0, 0.0, -0.693], [0.0, 3.921, -0.693], [0.0, 7.841, -0.693], [-3.921, 3.921, -0.693], [-3.921, 9.802, 0.693], [0.0, 1.96, 0.693], [0.0, 5.881, 0.693], [-3.921, 1.96, 0.693], [-3.921, 5.881, 0.693], [-1.96, 5.881, 2.079], [-1.96, 9.802, 2.079], [-5.881, 5.881, 2.079], [1.96, 5.881, 2.079], [-1.96, 1.96, 2.079], [-1.96, 7.841, 3.465], [-5.881, 3.921, 3.465], [1.96, 3.921, 3.465], [1.96, 7.841, 3.465], [-1.96, 3.921, 3.465], [0.0, 3.921, 4.852], [0.0, 7.841, 4.852], [-3.921, 3.921, 4.852], [-3.921, 7.841, 4.852], [0.0, 0.0, 4.852], [-0.009, 5.882, 6.228], [-3.942, 1.964, 6.247], [-3.913, 5.885, 6.242], [-3.907, 9.796, 6.248], [0.005, 1.956, 6.234], [-1.966, 2.023, 7.601], [1.951, 5.838, 7.598], [-5.874, 5.79, 7.625], [-1.95, 5.929, 7.633], [-1.967, 9.807, 7.681], [1.981, 7.853, 8.892], [-5.904, 7.752, 8.964], [-1.999, 3.996, 9.007], [-1.964, 7.858, 9.096], [-5.832, 3.883, 9.13], [-0.031, 3.81, 10.367], [-0.063, 0.098, 10.386], [0.109, 7.982, 10.402], [-3.992, 7.65, 10.444], [-3.85, 3.966, 10.556], [0.686, 5.847, 11.432], [-4.619, 9.776, 11.439], [-0.505, 1.971, 11.822], [-3.285, 2.013, 11.909], [-3.994, 5.859, 12.04], [-1.845, 7.899, 13.152], [0.327, 6.146, 13.751], [-4.196, 9.495, 13.728], [1.602, 3.317, 14.024], [2.261, 8.376, 14.276], [-3.847, 3.994, 14.506], [-6.661, 4.586, 15.078], [-1.084, 3.245, 15.129], [-0.574, 9.147, 15.599], [-3.101, 6.604, 15.649], [-3.318, 9.802, 16.476], [-0.428, 5.802, 16.518], [1.972, 4.134, 17.009], [2.118, 7.545, 17.113], [0.099, 1.95, 17.613], [-5.535, 4.015, 18.115], [-2.134, 3.799, 18.14], [0.048, 9.369, 18.53], [-3.818, 6.3, 18.541], [-0.749, 6.613, 19.299], [-2.999, 9.055, 19.294], [2.061, 5.889, 19.783], [1.391, 3.068, 20.236], [-1.17, 0.841, 20.282], [-1.344, 3.95, 20.851], [-6.288, 3.877, 20.865], [-3.961, 2.221, 21.443], [-3.69, 5.607, 21.458], [-1.855, 7.836, 21.984], [0.44, 6.033, 22.394], [-4.104, 9.632, 22.472], [-5.82, 7.3, 23.166], [2.17, 8.315, 23.212], [-6.619, 4.575, 23.6], [-0.991, 3.225, 23.537], [-3.818, 3.889, 24.133], [-0.575, 8.885, 24.596], [-3.159, 6.699, 24.648]]}}], "notes_on_the_results": {"notes": ["at electron barriers under 0.13 eV the Fermi level is inside r²SCAN's own conduction band, whose electrons may hold the barrier up", "the search could add or remove atoms at the chemical potentials given, as if from a reservoir, and the interface energy includes what that gained; had the two crystals been their only source, with pure elements left over, the same cells would give 1.23 J/m², or less if those elements reacted in turn"]}, "run_times": ["structure search with the learned potential PET-MAD, 2 runs (127 to 145 atoms): 447 to 489 s each on 16 vCPUs (AMD EPYC, Intel Xeon).", "r²SCAN relaxation in our DFT code, 2 runs (127 to 145 atoms): 82 to 128 s each on 16 vCPUs (AMD EPYC).", "r²SCAN single point in our DFT code (127 atoms): 1,469 s on 16 vCPUs (Intel Xeon).", "r²SCAN single point in our DFT code (145 atoms): 188 s on 16 vCPUs (AMD EPYC)."]}